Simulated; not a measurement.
{"property": "XPS core-level shifts at a defect", "host": "monoclinic ZrO₂", "formula": "ZrO2", "space_group": "P2_1/c", "defect": "Be on a site of Zr", "symbol": "Be_Zr(0)", "charge": 0, "series": ["Core-level shifts of Be in monoclinic ZrO₂", "Core-level shifts of the host's atoms around a guest on a site of Zr in monoclinic ZrO₂"], "method": "Every value is calculated by DFT, and not measured, in the plane-wave PAW program VASP 6.6.1. The cell has 144 sites, on a lattice from r²SCAN in our DFT code, with one mean-value k-point, a cutoff of 410 eV and the PAW files Be_GW, O and Zr_sv. The start is the lowest state of this charge in an earlier search of many sites, shapes and spins, in r²SCAN and HSE06. Its relaxation is in the meta-GGA r²SCAN, as a closed shell. That state's bonds, charges and core levels are used to choose at most three atoms, within 5.5 Å of the defect. On that structure, r²SCAN, the screened hybrid HSE06 and the GGA PBEsol give each one's binding energy as the difference of two total energies (ΔSCF), without and with a whole core hole. Its electron leaves the cell, the valence electrons relax, and the atoms and the other core electrons are held. The hole has no spin, and there is no spin–orbit coupling. Such an energy holds a constant of the PAW file, so only its shift is given, from a reference in the same supercell. Our own code aligns each cell with the perfect one by its far atoms' core levels, and takes out the potential of a charged defect's images, as Kumagai and Oba's point charges (Phys. Rev. B 89, 195205) in the crystal's calculated static permittivity. Bader charges are from critic2, with the smooth valence density summed in the whole density's basins, so they can differ from all-electron ones. The warm-ups start from neutral atoms' density, which in a charged cell draws a harmless warning from VASP's mixer (BRMIX).", "definitions": "A positive shift is to a higher binding energy. It's that between two peaks of one sample, with one Fermi level, in the limit of few defects. A defect that moves the Fermi level also moves all the peaks together, which isn't counted. A charged defect's own potential is counted, with no screening by free carriers or by a nearby defect of the other sign. The initial-state part is from the Kohn–Sham core level in the ground state, and the screening part is the rest, which is negative where the electrons screen the hole better than at the reference. The final state is the one that an SCF with a closed shell reached, and there are no satellites, widths or intensities. Few atoms lie beside a dilute defect, so a shift doesn't show that its peak could be seen. A small v is a vacancy.", "lab_check": "This method missed its lab check, whose mark was a mean miss of 25%. On 36 shifts of a host's atom with one or two known bonds changed, r²SCAN's mean miss was 0.63 eV, or 56% of the measured shifts' mean size (59% in HSE06 and 52% in PBEsol). Of the 34 that were measured at 0.3 eV or more, it gave 33 the right sign and 1 almost no shift, but it gave the smaller shift of Si–H in silicon the wrong sign. All are lines of O, C, Si, Ge or As, so no metal's line was checked, and none was measured at a lone defect in a bulk crystal. They are of the same bond at a surface, at an interface or in a film, where its strain, screening and charge differ. Our shift was too large in 13 of the 14 where our defect was charged (mostly O–H), and too small in 15 of the 22 where it was neutral. On 6 shifts between two forms of a guest, mostly in heavily doped or implanted samples, r²SCAN's mean miss was 2.55 eV (89%), with every sign right. Most of that miss is from two shifts in SiO₂ between forms of opposite charge, which it made about 2.5 times too large.", "known_error": "In our tests in r²SCAN, a cell about twice as large moved 35 shifts at 16 charged defects by a mean 0.02 eV (1.5% of their mean size) and at most 0.08, and 12 shifts at 6 neutral ones by a mean 0.04 eV (6%) and at most 0.15, at a deep defect in silicon. A cutoff of 600 eV with harder PAW files for the light elements moved 20 shifts by a mean 0.01 eV (0.7%). Like atoms' core levels in the perfect cells differ by up to 0.04 eV, and mostly by under 0.01, so a shift of under 0.1 eV means little. Searching 47 defects again, with three times the random moves, found a state that was over 0.1 eV lower at 5 of their 154 stable charges (3%), all in oxides.", "notes": ["In the search for starts, the same atoms had a lower state as another defect, so this one is metastable.", "For Be 1s, r²SCAN's initial-state shifts are rough, and so are its screening parts. The whole shifts aren't affected."], "lines": [{"line": "Be 1s", "atom": "Be1", "which": "the defect's own Be", "neighbours_in_r²SCAN": "3 O at 1.54 to 1.61 Å and 1 Zr at 2.79 Å", "Bader_charge_in_r²SCAN_e": 1.72, "against": "the line of Be_Zr(-2) in the same crystal", "shift_eV": {"r²SCAN": 0.77, "HSE06": 0.82, "PBEsol": 0.75}, "agreement_between_methods": "The three methods agree on the sign. They span 0.07 eV, or 9% of their mean size.", "parts_in_r²SCAN_eV": {"initial_state": 0.75, "screening": 0.02}, "alignment_and_images_included_in_r²SCAN_eV": 0.31, "reference_sites_in_r²SCAN": [{"neighbours": "3 O at 1.53 to 1.58 Å and 1 Zr at 2.63 Å", "Bader_charge_e": 1.72}]}, {"line": "O 1s", "atom": "O5", "which": "the O whose bonds the defect changes most, or one of several such, which is on or near a site of its own, 1.9 Å from the nearest part of the defect", "neighbours_in_r²SCAN": "1 O at 1.48 Å and 1 Zr at 2.15 Å", "Bader_charge_in_r²SCAN_e": -0.68, "against": "the line of O on the same kind of site in the perfect crystal", "shift_eV": {"r²SCAN": 1.62, "HSE06": 1.67, "PBEsol": 1.52}, "shift_from_the_mean_line_of_all_its_sites_eV": {"r²SCAN": 1.4, "HSE06": 1.42, "PBEsol": 1.3}, "agreement_between_methods": "The three methods agree on the sign. They span 0.15 eV, or 9% of their mean size.", "parts_in_r²SCAN_eV": {"initial_state": 1.45, "screening": 0.17}, "alignment_and_images_included_in_r²SCAN_eV": -0.14, "reference_sites_in_r²SCAN": [{"share": 0.5, "neighbours": "4 Zr at 2.15 to 2.27 Å", "Bader_charge_e": -1.36, "shift_from_the_mean_eV": 0.22}, {"is_this_atom's": true, "share": 0.5, "neighbours": "3 Zr at 2.05 to 2.16 Å", "Bader_charge_e": -1.3, "shift_from_the_mean_eV": -0.22}]}, {"line": "Zr 3d", "atom": "Zr9", "which": "the Zr whose bonds the defect changes most, or one of several such, which is on or near a site of its own, 2.8 Å from the nearest part of the defect", "neighbours_in_r²SCAN": "7 O at 2.04 to 2.29 Å and 1 Be at 2.79 Å", "Bader_charge_in_r²SCAN_e": 2.65, "against": "the line of Zr in the perfect crystal", "shift_eV": {"r²SCAN": -0.04, "HSE06": -0.04, "PBEsol": -0.04}, "agreement_between_methods": "The three methods agree that it's within 0.1 eV of zero. They span 0.00 eV.", "parts_in_r²SCAN_eV": {"initial_state": -0.06, "screening": 0.02}, "alignment_and_images_included_in_r²SCAN_eV": -0.14, "reference_sites_in_r²SCAN": [{"neighbours": "7 O at 2.05 to 2.27 Å", "Bader_charge_e": 2.66}]}], "structure_in_r²SCAN": {"shape": "One Be lies between the sites, with 3 O at 1.54 to 1.61 Å and 1 Zr at 2.79 Å. A 7-fold site of Zr is empty, 1.17 Å from the Be. Of the host's other atoms, these have drawn together: O–O from 2.80 to 1.48 Å. Of the host's other atoms, these have drawn apart: Zr–O from 2.16 to 2.99 Å.", "largest_force_eV_per_Å": 0.03, "triplet_above_the_closed_shell_at_this_structure_and_k_point_eV": 2.83, "nearest_and_most_shifted_atoms": {"columns": "atom, x, y and z (Å from the defect's middle), Bader charge (e), and initial-state shift (eV; Be 1s, O 1s and Zr 3d) from its own site in the perfect crystal, or for one of the defect's own atoms from its reference", "rows": ["Be1 -0.044 0.583 -0.024 +1.72 +0.75", "O2 -1.554 0.672 -0.329 -1.44 -0.09", "O3 0.649 0.945 1.352 -1.47 -0.15", "O4 1.035 0.983 -1.153 -1.47 +0.04", "O5 -1.080 -2.076 -0.069 -0.68 +1.45", "O6 -0.995 -1.645 -1.479 -0.74 +1.96", "O7 1.736 -1.803 -1.115 -1.30 -0.55", "O8 1.210 -1.752 1.776 -1.30 -0.39", "Zr9 2.298 2.032 0.444 +2.65 -0.06", "O10 -1.168 3.189 0.780 -1.30 -0.04", "O11 -1.174 1.229 -2.956 -1.30 +0.05", "Zr12 -2.869 2.051 0.462 +2.66 -0.03", "O13 -2.117 1.371 2.347 -1.29 -0.04", "Zr14 -2.433 -0.132 -2.113 +2.66 +0.24", "Zr15 0.481 2.477 -2.623 +2.66 +0.01", "Zr16 -0.391 2.469 2.660 +2.66 -0.07", "O17 -3.968 0.965 -1.183 -1.35 +0.21", "O18 0.308 -4.235 4.075 -1.34 +0.22"]}, "references": {"Be_Zr(-2)": "One Be lies between the sites, with 3 O at 1.53 to 1.58 Å and 1 Zr at 2.63 Å. A 7-fold site of Zr is empty, 1.06 Å from the Be."}, "primitive_cell_Å": ["5.1534 0.0000 -0.0098", "0.0000 5.2249 0.0000", "-0.8617 0.0000 5.2606"], "supercell_matrix": [[-1, -2, -1], [1, -2, 1], [-2, 1, 1]], "nearest_image_Å": 12.5}, "run_times": ["r²SCAN relaxation in VASP, with core levels and a triplet's single point, 2 runs (144 atoms): 587 to 944 s each on 16 vCPUs (AMD EPYC).", "r²SCAN relaxation of the perfect cell in VASP, with core levels and Bader charges (144 atoms): 405 s on 16 vCPUs (AMD EPYC).", "r²SCAN single point in VASP, and its Bader charges in critic2, 3 runs (144 atoms): 176 to 312 s each on 16 vCPUs (AMD EPYC).", "r²SCAN single points without a core hole and with each, in VASP, from a semilocal warm-up, 4 runs (144 atoms): 385 to 1,122 s each on 16 vCPUs (AMD EPYC).", "HSE06 single point without a core hole, in VASP, from a semilocal warm-up, 3 runs (144 atoms): 883 to 1,351 s each on 16 vCPUs (AMD EPYC, Intel Xeon).", "HSE06 single point with a core hole, in VASP, from a semilocal warm-up, 7 runs (144 atoms): 1,145 to 1,432 s each on 16 vCPUs (AMD EPYC, Intel Xeon).", "PBEsol single points without a core hole and with each, in VASP, from a semilocal warm-up, 4 runs (144 atoms): 228 to 523 s each on 16 vCPUs (AMD EPYC, Intel Xeon).", "PBEsol single point without a core hole, in VASP, from a semilocal warm-up (144 atoms): 140 s on 16 vCPUs (AMD EPYC)."]}